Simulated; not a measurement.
{"formula": "Cs3NaPu2I9", "space_group": "C2/m", "property": "orbital make-up of the electronic states", "method": {"name": "r²SCAN+U (U = 1 eV on Pu), with Löwdin's projections of the states", "program": "dft", "known_error": "We haven't tested it with a U on an f shell, and without a U another choice of orbitals often changes a share by 10 to 60% of itself, and typically moves a centre by 0.1 eV, or by 0.3 for an early metal's d and 0.7 for a metal's p."}, "notes": ["The DFT code projects the states on free atoms' orbitals, made orthogonal by Löwdin's method, and our own script averages over energy, so counts and shares are approximate.", "A shell's centre is the mean energy of the middle 80% of its filled states, over all its element's atoms, and its marks are the means around their 10% and 90% points. Its count includes its share of the bonds, so a formally empty shell has one too.", "Energies are from the Fermi level, and states are counted down to −12 eV, or −17 for Cs 5p, Pu 6d and I 5p. A shell may have gaps between its marks, so its centre is a mean and needn't be a level. Weight in a distant band can pull a mark far out, and the centre too.", "The U lowers the filled states of the shell that it acts on and raises the empty ones, so these figures depend on its size.", "In reality the 5f states of Pu are much changed by spin–orbit coupling and by correlation, which are left out, so their figures are only a rough guide.", "Densities of states are of both spins, and are converged to about 5%, except beside narrow peaks and in dips. Those at the Fermi level are averaged over about 0.1 eV, so beside a steep edge they take in its tail.", "The empty d shell of Cs isn't projected on, though those of Ca, Sr and Ba are. So the other atoms' figures take in part of that weight, and can read up to about a fifth higher than they would beside one of those three.", "The rest of the states lies in shells that aren't named, such as most elements' outer s, or in no orbital, as between the atoms. Most metals' empty p shells aren't projected on, so their neighbours' counts and shares take in part of that weight.", "The d shell of Pu is wide enough to take in part of the neighbours' states, so its weight in the filled states and at the Fermi level can be too high.", "These states are calculated without spin–orbit coupling, which would split Cs 5p and I 5p.", "The remaining notes are on the crystal's structure and ground state.", "In our tests, r²SCAN+U put plutonium's dihalides, Pu₂Cl₅ and Pu₂Br₅ 40 to 110 meV per atom below mixtures of the metal and the trihalide. That is doubtful, since a study of the phase diagram of Pu and PuCl₃ found no lower chloride (Los Alamos report LADC-5728).", "The ground state's moments on plutonium are the spins alone, without the orbital moments that spin–orbit coupling brings. The real moments on plutonium, and their order, may be quite different, and in many such metals they vanish.", "r²SCAN+U can choose the wrong magnetic order, or give one to a crystal that really has none."], "caution": "The crystal's structure or ground state is in some doubt; see the notes after the results.", "values": {"filled_shells": {"Cs 5p": {"electrons_per_atom": 6.0, "centre_eV": -9.99, "lower_mark_eV": -10.0, "upper_mark_eV": -9.9}, "Pu 6d": {"electrons_per_atom": 1.8, "centre_eV": null, "lower_mark_eV": null, "upper_mark_eV": -3.2}, "Pu 5f": {"electrons_per_atom": 5.6, "centre_eV": -1.35, "lower_mark_eV": -2.4, "upper_mark_eV": -0.6}, "I 5p": {"electrons_per_atom": 5.5, "centre_eV": -3.47, "lower_mark_eV": -4.4, "upper_mark_eV": -2.7}}, "states_at_the_fermi_level_per_eV_per_atom": 0.56, "mean_states_per_eV_per_atom_in_ranges_from_the_fermi_level": {"−1.5 to 0 eV": 0.34, "−0.3 to 0 eV": 0.22, "0 to 0.3 eV": 0.23, "0 to 1.5 eV": 0.16}, "shares_at_the_fermi_level_percent": {"Pu 5f": 94, "I 5p": 4, "Pu 6d": 1, "the rest": 1}, "states_at_the_fermi_level_per_eV_per_atom_of_its_element": {"Pu 6d": 0.028, "Pu 5f": 3.94, "I 5p": 0.039}}, "structure": {"cell": {"a": 15.271, "b": 8.862, "c": 10.89, "beta": 90.26}, "sites": [["Cs", "2a", 0, 0, 0], ["Cs", "4i", 0.3304, 0, 0.3499], ["Na", "2c", 0, 0, 0.5], ["Pu", "4i", 0.3304, 0, 0.8243], ["I", "2b", 0, 0.5, 0], ["I", "4e", 0.25, 0.25, 0], ["I", "4i", 0.1518, 0, 0.6877], ["I", "8j", 0.095, 0.2484, 0.343]], "relaxed_in": "r²SCAN+U (U = 1 eV on Pu)", "starting_structure": "a calculated one from the Alexandria database"}, "ground_state": {"method": "r²SCAN+U", "program": "dft", "energy_above_hull_meV_per_atom": 0, "magnetic_order": "ferromagnetic", "kind_of_order_is_decided_in_this_method": false}, "notes_on_the_results": {"notes": ["Part of Pu 6d lies far down, among the s bands, which pull its lower mark down to −13.7 eV, and can pull its centre too, which comes out at −5.53 eV, so neither is given as a value.", "Within 1.5 eV of the Fermi level the density of states, per eV and atom and averaged over about 0.1 eV, is highest (1.28) at −1.00 eV. It stays above half of that from −1.13 to −0.93 eV. Unaveraged, it is under 0.002, as in a gap or a very light band, from about −0.97 to −0.12 eV.", "The remaining notes are on the crystal's structure and ground state.", "The crystal's relaxation began in space group P-3m1 with 15 atoms in the primitive cell, and didn't keep that symmetry.", "The magnetic order is undecided, since the lowest states are too close to rank with confidence.", "The electrons with a U may settle in several states, and this is the lowest that a search found in this cell. An order of f orbitals can distort a crystal far more here than it really does.", "The ground state's Fermi level lies less than 0.1 eV above a gap of about 0.9 eV, with 1 electron between them for every 15 atoms, and about 0.1 eV below a gap of about 0.6 eV, with 1 hole between them for every 15 atoms.", "The crystal comes out as a metal with its U, which suits insulators: a U favours moments, and an order of charges or orbitals that would open a gap can be missed."]}, "run_times": {"this_property": ["r²SCAN+U single point with density of states (15 atoms, 100 k-points, 486-point k-mesh for the density of states, spin-polarised): 7.4 min on 16 vCPUs (Intel Xeon)."]}}